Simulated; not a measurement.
{"formula": "Mg2IrBi", "space_group": "P4/mmm", "property": "optical response and colour of a metal", "method": {"name": "r²SCAN", "program": "dft", "known_error": "In our tests on 21 metals, its reflectance near 633 nm missed the measured one by 4 percentage points in the median, but by 19 to 28 in copper, TiN and AuAl₂, and in an earlier test by 38 in VN."}, "notes": ["The spectrum is that of independent particles, without local fields or spin–orbit coupling. The free electrons' damping isn't calculated, but taken as 0.1 eV. The transitions between bands are smeared by 0.1 eV, and their lifetimes, which would smooth peaks and dips, are left out.", "A reflectance is a flat surface's at normal incidence, and the colour is that of its mirror reflection in daylight. They and ε are means over polarisations. The film is free-standing and has that mean ε, and the sunlight is AM1.5G. The sphere is far smaller than the wavelength, and a value for a range is a mean over photon energy.", "The lowest plasmon is taken as the first energy at which ε₁ rises through zero with an ε₂ under 2, or under 5 if that zero is sharp. The strongest peak of energy loss can lie far higher. Over 8 eV ε₁ often grazes zero, so the plasmon can be many eV wide, and another zero could have counted. Its energy hasn't been tested against measurement."], "structure": {"cell": {"a": 3.192, "c": 8.074}, "sites": [["Mg", "2g", 0, 0, 0.1801], ["Ir", "1c", 0.5, 0.5, 0], ["Bi", "1d", 0.5, 0.5, 0.5]], "relaxed_in": "r²SCAN", "starting_structure": "a calculated one from the Alexandria database"}, "values": {"unscreened_plasma_energy_of_free_electrons_eV": 7.4, "least_unscreened_plasma_energy_over_polarisations_eV": 5.51, "polarisation_of_plasmon_and_onset": "across c", "lowest_plasmon_eV": 12.66, "interband_onset_eV": null, "reflectance_percent": {"450 nm": 59, "550 nm": 62, "633 nm": 66, "650 nm": 66}, "permittivity_at_633_nm": {"ε1": -11, "ε2": 15}, "interband_ε2": {"0.5 eV": 26, "0.75 eV": 22, "1 eV": 23, "1.25 eV": 18, "1.5 eV": 13, "2 eV": 14, "3 eV": 9.0, "5 eV": 7.8}, "plasmonic_quality_−ε1/ε2_at_633_nm": 0.71, "colour_CIELAB": {"L*": 83, "a*": 2, "b*": 2, "C*": 3}, "sunlight_absorbed_by_an_opaque_piece_percent": 28, "daylight_through_a_10_nm_film_percent": 29, "width_of_hyperbolic_range_eV": 0.0, "absorption_of_a_small_sphere_in_water_um2_per_um3": {"400 to 700 nm": 20, "700 to 1350 nm": 3.8}, "mean_interband_ε2_from_800_to_2500_nm": 19}, "ground_state": {"method": "r²SCAN", "program": "dft", "energy_above_hull_meV_per_atom": 95, "magnetic_order": "none"}, "notes_on_the_results": {"notes": ["The free electrons' plasma energy is 7.40 eV (8.2 across c and 5.5 along c). The plasmon is given for light polarised across c, where the crystal conducts best. With the transitions between bands, the lowest plasmon lies at 12.66 eV, where that polarisation's ε₁ rises through zero and ε₂, with the free electrons' part, is 1.1.", "Up to 8 eV, the mean ε₂ of the transitions between bands has a local peak of 8.3 at 4.6 eV. For light polarised across c, the ε₂ of the transitions between bands is already over 1 at 0.3 eV, the lowest energy that is looked at, so no onset is given. A clear window, in which it stays under 1 just above the plasmon, is looked for only where the plasmon lies under 5 eV.", "At 633 nm, by axis, ε is −8.1 + 14i across c and −16 + 16i along c. Depending on the polarisation, it reflects 62% across c and 73% along c, a contrast of 11 points.", "Between 0.5 and 5 eV, a small sphere of it in water absorbs with its most prominent peak at 3.58 eV, where its cross-section for each volume is 62 μm² per μm³ and ε is −2.9 + 5.6i for the polarisation that absorbs most. The sphere's plasmon needs ε₁ near −3.5 and a small ε₂.", "From 4.37 eV to 4.97 eV, ε₁ is negative for one polarisation and positive for another. But to count as hyperbolic it has to be larger in size than ε₂ in both, and no such range is 0.05 eV wide. Within that stretch it comes nearest at 4.52 eV, where ε is −3.0 + 9.0i across c and 1.3 + 6.6i along c."]}, "run_times": {"this_property": ["r²SCAN single point with independent-particle optics (4 atoms, 726 k-points, 363-point k-mesh for the optics, 57 bands, k·p interpolation between the k-points): 35 s on 4 vCPUs (AMD EPYC)."]}}